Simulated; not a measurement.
{"material": "amorphous SiO₂/largely crystalline HfO₂ with an oxide layer of 75% Ho and 25% U", "family": "dipole layers between amorphous silica and largely crystalline hafnia", "design": {"dopant": "U", "codopant": "Ho", "share": 75}, "added_cations_1e14_per_cm2": {"Ho": 5.44, "U": 1.81}, "method": "Learned potentials made this structure. NEP89 quenched the two films, and PET-MAD relaxed them, and then, with every mass set to 25 u, melted the middle of the stack at 5000 K, held it at 3200 K for 4.5 ps, cooled it to 1400 K in 9 ps and then to 100 K, and relaxed it. r²SCAN in our DFT code at 500 eV (PAW, Γ point, dipole correction) then relaxed it for up to 12 steps, towards 0.12 eV/Å. Atoms tagged 0 stayed where the potentials put them, and those tagged 2 moved as one body. The undoped stacks' and crystalline oxides' values were calculated beforehand in our DFT code, with the same PAW files. A threshold shift is the vacuum step of a blank, which is the same stack with a layer of HfO₂, less this stack's. The learned potential is poor for open 4f shells, so it melted Y in place of Ho, and only the DFT relaxation tells the two apart. There Ho is trivalent, with its 4f electrons held in the core, so their levels are left out of the gap.", "check_against_measurements": "This method missed its check: for six elements, differences between mean shifts were 0.32 V off, where 0.25 was allowed and predicting no change gives 0.44. That supports a large change's direction, and not its size. The other quantities are unchecked. No measured shift was compared for Ho. No measured shift was compared for U.", "limits": "There is no silicon channel, gate metal or fixed charge, and the layer was put at the interface by hand. The potentials have no explicit long-range electrostatics. PET-MAD's energies favour large dipoles more than r²SCAN's do, so it probably exaggerates differences between layers. The slab's free faces can set its gap. The melt's height is fixed by an assumed volume for each oxide, which the added thickness mostly repeats.", "note": "This is one small glass. Its step scatters from glass to glass by 0.6 to 1.2 V, depending on the layer, so only the mean of many is a prediction. A state's shares are as our DFT code divides it among the atoms, and another division would give other shares.", "caution": "Some of these results are doubtful; see the notes after them.", "zero_of_the_shifts": "The blank only adds HfO₂ to HfO₂, which should shift nothing, yet its vacuum step lies 0.26 ± 0.05 V from that of the stack with no layer, for an unknown cause. So the zero of these shifts is unsure by about that much, and those from the blank were mostly more negative than the measured ones. This layer's mean shift is negative from the blank and positive from the stack with no layer, so the calculation doesn't show which way it moves a threshold.", "threshold_shift_of_all_cells_V": {"mean": -0.225, "standard_error": 0.073, "cells": 126, "mean_from_the_stack_with_no_layer": 0.042}, "r2SCAN": {"vacuum_step_hafnia_less_silica_eV": -1.557, "slab_gap_eV": 1.555, "highest_filled_state_shares": {"O": 0.94, "Si": 0.0, "Hf": 0.04, "Ho": 0.01, "U": 0.0}, "lowest_empty_state_shares": {"O": 0.1, "Si": 0.0, "Hf": 0.0, "Ho": 0.0, "U": 0.89}, "threshold_shift_V": 0.135, "largest_force_left_eV_per_angstrom": 0.108, "dopants": {"Ho": {"effective_coordination_number": 5.3, "oxygen_bond_angstrom": 2.269, "share_of_its_oxygens_on_Si": 0.48, "share_of_its_oxygens_on_Hf": 0.56}, "U": {"effective_coordination_number": 4.45, "oxygen_bond_angstrom": 2.023, "share_of_its_oxygens_on_Si": 0.44, "share_of_its_oxygens_on_Hf": 0.0}}, "Si_O_Si_bridges": 40, "oxygens_on_one_Si": 16, "O_O_bonds": 0}, "structure_from_the_learned_potentials": {"cell_angstrom": [10.5, 10.5, 29.0], "elements": "O O Si O O O O O O Si Si O Si Si Si O O O Si O O O Si O O O Si Si O O Si O O O Si O Si O O Si O O O O O Si O Si O Si Si O O Si Si Si O O O O O Si O O O O Si Si O O O O Hf Hf O Hf O O Hf O Hf O O Hf Hf O Hf O Hf O O O O O O Hf O O O O O Hf O Hf O O Hf Hf O O Hf O O O O O O O O O Hf O O O O Hf O O Hf Hf Hf O O Hf O Hf Hf O O O O O Hf O O Ho O O O O O O Ho U U O O Ho Ho O Ho O O O O Ho O", "tags": "10000100011111010100010000011110100100011101110110011100100100010010101011121212111122212122221111112211112121212221212212112212111122222222112211111111111111111111111", "positions_angstrom": [[5.44, 3.737, 9.957], [2.27, 1.735, 8.195], [4.449, 5.534, 5.998], [8.019, 7.15, 5.005], [8.524, 3.012, 6.229], [0.6, 4.754, 10.264], [5.318, 6.712, 5.257], [0.569, 9.319, 8.445], [6.514, 10.289, 7.495], [2.756, 0.746, 9.373], [0.915, 1.816, 11.418], [5.924, 8.994, 9.667], [7.412, 10.085, 16.483], [6.06, 9.937, 11.008], [6.81, 8.898, 8.313], [5.304, 4.522, 17.992], [5.598, 1.404, 5.632], [8.343, 8.999, 8.92], [6.651, 0.181, 5.897], [6.735, 7.722, 7.203], [9.37, 0.597, 7.649], [3.477, 7.472, 12.423], [8.494, 4.187, 7.342], [1.124, 5.967, 8.12], [9.398, 8.479, 6.696], [2.342, 7.92, 6.974], [1.857, 1.486, 6.607], [9.776, 3.854, 9.98], [4.06, 1.43, 9.939], [0.804, 8.464, 18.421], [6.286, 4.624, 15.028], [7.057, 4.287, 8.042], [3.077, 2.411, 13.945], [2.818, 5.676, 5.904], [5.484, 4.293, 8.387], [0.112, 1.181, 16.26], [4.62, 2.615, 6.13], [8.17, 0.663, 5.46], [8.886, 5.684, 6.926], [3.826, 8.989, 12.955], [0.307, 1.415, 12.875], [7.389, 4.52, 16.255], [1.88, 10.378, 6.375], [4.637, 9.844, 11.81], [10.151, 2.391, 10.6], [1.447, 6.02, 9.766], [4.791, 5.529, 7.593], [3.33, 3.252, 12.594], [3.581, 4.851, 12.602], [1.972, 9.331, 7.609], [1.638, 6.504, 6.654], [8.51, 4.536, 10.66], [8.229, 9.855, 15.119], [3.962, 6.115, 11.588], [9.27, 1.555, 6.325], [6.573, 7.714, 5.583], [0.94, 7.331, 10.602], [0.367, 1.914, 6.048], [4.869, 4.063, 5.398], [7.36, 1.268, 13.555], [4.868, 2.918, 7.732], [9.285, 6.987, 6.044], [3.149, 9.836, 8.601], [4.794, 2.544, 12.167], [9.59, 3.572, 8.37], [6.321, 9.27, 5.11], [5.25, 2.238, 10.612], [9.541, 9.507, 7.952], [1.633, 0.615, 10.547], [3.066, 2.214, 5.81], [3.024, 5.907, 10.229], [0.346, 6.641, 5.652], [4.893, 10.385, 19.82], [8.136, 9.651, 19.851], [8.389, 5.425, 18.581], [3.111, 0.687, 22.458], [6.704, 0.579, 20.399], [8.361, 9.779, 21.979], [6.524, 2.857, 17.349], [6.61, 7.374, 23.992], [10.069, 6.764, 18.655], [4.675, 9.257, 14.33], [10.002, 0.185, 20.064], [8.653, 3.973, 19.805], [10.11, 5.935, 22.469], [3.107, 4.56, 23.943], [8.364, 3.27, 23.565], [3.281, 8.609, 20.139], [4.862, 8.522, 23.563], [6.424, 8.793, 16.693], [1.362, 7.051, 22.177], [4.859, 1.805, 22.172], [4.861, 7.053, 22.174], [3.109, 9.811, 23.926], [5.506, 6.279, 11.27], [10.018, 1.342, 18.106], [8.897, 7.919, 19.726], [2.728, 7.768, 16.167], [5.329, 5.859, 15.526], [8.368, 2.578, 18.092], [10.109, 7.373, 23.992], [3.111, 5.934, 22.469], [3.111, 0.633, 20.411], [1.521, 4.42, 19.78], [1.357, 5.607, 18.203], [10.22, 5.506, 20.38], [6.61, 5.937, 22.466], [4.976, 3.987, 19.913], [10.115, 2.12, 23.986], [1.506, 0.771, 18.43], [8.361, 8.524, 23.564], [3.304, 5.69, 20.311], [8.366, 4.529, 21.986], [1.365, 1.804, 22.167], [1.356, 9.776, 21.979], [3.436, 0.531, 15.886], [6.613, 9.816, 23.935], [9.819, 9.718, 11.805], [4.866, 9.777, 21.98], [10.116, 4.563, 23.943], [1.603, 9.735, 19.774], [3.111, 2.117, 23.992], [6.147, 8.712, 19.678], [5.085, 1.886, 18.573], [4.856, 4.527, 21.986], [4.86, 3.27, 23.567], [3.068, 3.193, 19.496], [6.611, 4.563, 23.937], [4.705, 7.246, 19.808], [3.19, 1.723, 17.769], [4.278, 8.94, 16.413], [4.036, 10.037, 18.058], [8.359, 7.054, 22.175], [10.113, 0.685, 22.459], [6.611, 2.123, 23.988], [1.361, 8.52, 23.564], [6.611, 0.688, 22.46], [3.113, 7.371, 23.995], [10.11, 9.814, 23.934], [8.362, 1.804, 22.172], [2.342, 9.615, 13.147], [9.312, 7.176, 16.846], [1.364, 3.269, 23.565], [1.361, 4.525, 21.984], [6.387, 1.052, 10.691], [6.958, 6.477, 17.245], [9.314, 7.201, 12.556], [0.005, 3.037, 19.378], [8.408, 10.294, 17.828], [6.917, 4.797, 13.59], [4.689, 7.149, 17.833], [2.117, 2.91, 11.586], [7.525, 5.905, 11.923], [8.713, 0.059, 13.11], [0.579, 8.045, 12.61], [7.213, 9.429, 12.007], [6.499, 0.95, 16.345], [0.532, 8.194, 16.028], [1.526, 0.866, 14.626], [6.119, 5.866, 20.312], [5.07, 1.311, 14.419], [1.017, 6.975, 14.141], [6.8, 3.289, 20.01], [2.867, 3.327, 16.77], [0.057, 9.442, 14.256], [3.475, 5.464, 16.795], [5.558, 3.174, 15.382]]}, "structure_after_r2SCAN": {"cell_angstrom": [10.5, 10.5, 29.0], "elements": "O O Si O O O O O O Si Si O Si Si Si O O O Si O O O Si O O O Si Si O O Si O O O Si O Si O O Si O O O O O Si O Si O Si Si O O Si Si Si O O O O O Si O O O O Si Si O O O O Hf Hf O Hf O O Hf O Hf O O Hf Hf O Hf O Hf O O O O O O Hf O O O O O Hf O Hf O O Hf Hf O O Hf O O O O O O O O O Hf O O O O Hf O O Hf Hf Hf O O Hf O Hf Hf O O O O O Hf O O Ho O O O O O O Ho U U O O Ho Ho O Ho O O O O Ho O", "tags": "10000100011111010100010000011110100100011101110110011100100100010010101011121212111122212122221111112211112121212221212212112212111122222222112211111111111111111111111", "positions_angstrom": [[5.449, 3.735, 9.952], [2.27, 1.735, 8.195], [4.449, 5.534, 5.998], [8.019, 7.15, 5.005], [8.524, 3.012, 6.229], [0.598, 4.737, 10.269], [5.318, 6.712, 5.257], [0.569, 9.319, 8.445], [6.514, 10.289, 7.495], [2.777, 0.745, 9.36], [0.947, 1.8, 11.375], [5.912, 8.969, 9.655], [7.382, 9.878, 16.31], [6.085, 9.938, 10.965], [6.81, 8.898, 8.313], [5.251, 4.334, 17.751], [5.598, 1.404, 5.632], [8.341, 9.004, 8.921], [6.651, 0.181, 5.897], [6.735, 7.722, 7.203], [9.37, 0.597, 7.649], [3.449, 7.431, 12.282], [8.494, 4.187, 7.342], [1.124, 5.967, 8.12], [9.398, 8.479, 6.696], [2.342, 7.92, 6.974], [1.857, 1.486, 6.607], [9.787, 3.824, 9.972], [4.09, 1.42, 9.904], [0.83, 8.256, 18.149], [6.292, 4.427, 14.854], [7.057, 4.287, 8.042], [3.106, 2.321, 13.85], [2.818, 5.676, 5.904], [5.484, 4.293, 8.387], [0.049, 0.918, 16.028], [4.62, 2.615, 6.13], [8.17, 0.663, 5.46], [8.886, 5.684, 6.926], [3.84, 8.916, 12.854], [0.339, 1.395, 12.823], [7.387, 4.335, 16.083], [1.88, 10.378, 6.375], [4.67, 9.863, 11.79], [10.184, 2.355, 10.549], [1.486, 5.95, 9.728], [4.791, 5.529, 7.593], [3.366, 3.198, 12.53], [3.627, 4.8, 12.556], [1.972, 9.331, 7.609], [1.638, 6.504, 6.654], [8.508, 4.476, 10.647], [8.182, 9.664, 14.922], [3.994, 6.05, 11.522], [9.27, 1.555, 6.325], [6.573, 7.714, 5.583], [1.015, 7.308, 10.493], [0.367, 1.914, 6.048], [4.869, 4.063, 5.398], [7.458, 1.261, 13.469], [4.868, 2.918, 7.732], [9.285, 6.987, 6.044], [3.149, 9.836, 8.601], [4.833, 2.488, 12.125], [9.59, 3.572, 8.37], [6.321, 9.27, 5.11], [5.287, 2.222, 10.569], [9.541, 9.507, 7.952], [1.668, 0.583, 10.538], [3.066, 2.214, 5.81], [3.058, 5.796, 10.176], [0.346, 6.641, 5.652], [4.919, 10.151, 19.575], [8.153, 9.396, 19.612], [8.425, 5.225, 18.318], [3.133, 0.446, 22.19], [6.733, 0.354, 20.132], [8.383, 9.538, 21.711], [6.555, 2.659, 17.19], [6.632, 7.133, 23.724], [10.098, 6.546, 18.374], [4.733, 9.065, 14.203], [10.027, -0.047, 19.813], [8.697, 3.768, 19.528], [10.133, 5.694, 22.201], [3.129, 4.32, 23.675], [8.386, 3.029, 23.297], [3.29, 8.369, 19.904], [4.884, 8.281, 23.295], [6.44, 8.564, 16.513], [1.384, 6.81, 21.909], [4.882, 1.565, 21.904], [4.883, 6.812, 21.906], [3.131, 9.57, 23.658], [5.535, 6.261, 11.216], [10.026, 1.114, 17.888], [8.962, 7.688, 19.486], [2.726, 7.555, 15.956], [5.33, 5.659, 15.34], [8.437, 2.383, 17.812], [10.131, 7.132, 23.724], [3.133, 5.693, 22.201], [3.134, 0.408, 20.138], [1.538, 4.214, 19.526], [1.398, 5.412, 17.95], [10.249, 5.284, 20.109], [6.632, 5.696, 22.198], [4.966, 3.762, 19.662], [10.137, 1.88, 23.718], [1.513, 0.543, 18.167], [8.383, 8.284, 23.296], [3.329, 5.451, 20.05], [8.388, 4.288, 21.718], [1.387, 1.564, 21.899], [1.378, 9.536, 21.711], [3.472, 0.37, 15.689], [6.635, 9.576, 23.667], [9.85, 9.696, 11.68], [4.888, 9.537, 21.712], [10.138, 4.322, 23.675], [1.631, 9.513, 19.514], [3.133, 1.876, 23.724], [6.18, 8.471, 19.43], [5.085, 1.679, 18.359], [4.878, 4.286, 21.718], [4.882, 3.029, 23.299], [3.064, 2.955, 19.289], [6.633, 4.323, 23.669], [4.716, 7.02, 19.574], [3.191, 1.539, 17.6], [4.288, 8.697, 16.232], [4.011, 9.818, 17.84], [8.382, 6.813, 21.907], [10.135, 0.445, 22.191], [6.633, 1.882, 23.72], [1.383, 8.28, 23.296], [6.633, 0.447, 22.192], [3.135, 7.13, 23.727], [10.132, 9.574, 23.666], [8.384, 1.564, 21.904], [2.379, 9.577, 13.087], [9.35, 7.003, 16.584], [1.386, 3.029, 23.297], [1.383, 4.285, 21.716], [6.424, 1.037, 10.621], [6.921, 6.254, 17.074], [9.334, 7.172, 12.366], [0.045, 2.82, 19.127], [8.41, 10.075, 17.611], [6.948, 4.628, 13.432], [4.694, 6.939, 17.599], [2.146, 2.902, 11.518], [7.543, 5.848, 11.869], [8.77, 0.006, 13.077], [0.593, 8.046, 12.42], [7.256, 9.449, 11.953], [6.483, 0.743, 16.175], [0.555, 8.057, 15.829], [1.585, 0.8, 14.519], [6.142, 5.634, 20.043], [5.056, 1.141, 14.272], [0.972, 6.922, 13.926], [6.822, 3.092, 19.58], [2.81, 3.118, 16.58], [0.043, 9.367, 14.083], [3.464, 5.254, 16.586], [5.575, 2.978, 15.21]]}, "notes_on_the_results": {"known_limit": "Where our DFT code holds a lanthanide's 4f shell in the core, it uses pslibrary's PAW files with an added f projector. That projector was set by agreement with VASP, so a repeat in VASP isn't wholly independent. "}, "run_times": ["melt and quench of 2 cells with the learned potential PET-MAD, 64 runs (167 atoms): 2,405 to 5,706 s each on 4 vCPUs (AMD EPYC, Intel Xeon).", "r²SCAN relaxation in our DFT code, 128 runs (167 atoms): 357 to 2,439 s each on 16 vCPUs (AMD EPYC, Intel Xeon).", "HSE06 single point in our DFT code, 4 runs (167 atoms): 671 to 1,507 s each on 16 vCPUs (AMD EPYC, Intel Xeon)."]}